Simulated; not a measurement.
{"formula": "MgTiPd", "space_group": "P4/nmm", "property": "plasma frequency and Fermi velocity", "method": {"name": "r²SCAN", "program": "The DFT code and BoltzTraP2 26.3.1", "known_error": "In our tests on 28 metals, its plasma frequencies missed the measured ones by 13% in the median and were mostly too high, most of all in the magnets Fe and FeSn, at 1.7 and 2.6 times the measured."}, "notes": ["BoltzTraP2 interpolated the bands from 462 irreducible k-points. The sums over the Fermi surface are at 300 K, without spin–orbit coupling. The plasma frequency is Drude's, unscreened. All electrons are taken to have one mean free path λ, which isn't calculated. Correlations that make electrons heavier are left out."], "structure": {"origin_choice": 2, "cell": {"a": 3.052, "c": 10.984}, "sites": [["Mg", "2c", 0.25, 0.25, 0.1125], ["Ti", "2c", 0.25, 0.25, 0.4188], ["Pd", "2c", 0.25, 0.25, 0.7288]], "relaxed_in": "r²SCAN", "starting_structure": "a calculated one from the Alexandria database"}, "values": {"plasma_frequency_eV": 4.52, "rms_fermi_velocity_1e5_m_per_s": 4.96, "resistivity_times_mean_free_path_1e-16_ohm_m2": 13.4, "lowest_plasma_frequency_eV": 3.39, "highest_plasma_frequency_eV": 4.99, "resistivity_times_mean_free_path_along_best_axis_1e-16_ohm_m2": 11.9, "resistivity_times_mean_free_path_along_worst_axis_1e-16_ohm_m2": 17.7}, "ground_state": {"method": "r²SCAN", "program": "dft", "energy_above_hull_meV_per_atom": 0, "magnetic_order": "none"}, "notes_on_the_results": {"notes": ["The plasma frequency is 4.99 eV in the ab plane and 3.39 along c, with a root mean square of 4.52. On their own k-mesh, these sums have 0.54 states per eV and atom at the Fermi level.", "The resistivity times λ is 11.9 × 10⁻¹⁶ Ω m² in the ab plane and 17.7 along c, with a harmonic mean of 13.4.", "The remaining notes are on the crystal's structure and ground state.", "The crystal's relaxation began in space group P2_1/m with 6 atoms in the primitive cell, and ended within 0.03 Å of the higher symmetry of space group P4/nmm."]}, "run_times": {"this_property": ["r²SCAN single point with band energies, 4 runs (6 atoms, 486 k-points): from 12 s (bands at 84 k-points) to 22 s (bands at 320 k-points) on 4 vCPUs (AMD EPYC), summing to 73 s.", "r²SCAN single point with band energies (6 atoms, 486 k-points, bands at 462 k-points): 8 s on 16 vCPUs (AMD EPYC).", "BoltzTraP2, band interpolation and Boltzmann transport, 3 runs (6 atoms, 4 bands): from 7 s (84 irreducible k-points) to 10 s (462 irreducible k-points) on 4 vCPUs (AMD EPYC), summing to 25 s.", "Together these used 8.7 vCPU-minutes."]}}